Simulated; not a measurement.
{"formula": "Li2PtH4", "space_group": "I4/mmm", "property": "spin–orbit splittings at the band edges", "method": {"name": "r²SCAN with spin–orbit coupling", "program": "dft", "known_error": "In our tests on 11 semiconductors with no atom heavier than tellurium, r²SCAN's split-off energies were typically 5% under the measured ones (in Carrier and Wei, arXiv:cond-mat/0403409), while its gaps are usually too narrow, and its spin splittings have had only one test against measurement (Sakano et al., arXiv:1205.3005)."}, "notes": ["The bands, and so the gap, were made self-consistent with spin–orbit coupling, with no atom moved.", "The crystal has an inversion, which with time reversal keeps every level twofold, so no band's spins are split.", "Coordinates of k are in the reciprocal axes of the conventional cell.", "The remaining notes are on the crystal's structure and ground state.", "The gap in r²SCAN is typically 20 to 30% too narrow, by our tests.", "With spin–orbit coupling a gap in r²SCAN is usually too narrow, so it needn't be nearer the real one than the gap without."], "structure": {"cell": {"a": 4.784, "c": 5.772}, "sites": [["Li", "4d", 0, 0.5, 0.25], ["Pt", "2a", 0, 0, 0], ["H", "8h", 0.2422, 0.2422, 0]], "relaxed_in": "r²SCAN", "starting_structure": "a guess, made by putting other elements into another crystal's structure, and relaxing or resizing it with learned potentials"}, "values": {"r²SCAN_gap_without_the_coupling_eV": 2.29, "r²SCAN_gap_with_the_coupling_eV": 2.11, "valence_top_at": "near k = (0.83, 0.17, 0)", "conduction_bottom_at": "zone-boundary point k = (0.5, 0.5, 0.5)", "valence_spin_splitting_meV": 0, "valence_spin_splitting_coefficient_α_eV_Å": 0, "conduction_spin_splitting_meV": 0, "conduction_spin_splitting_coefficient_α_eV_Å": 0}, "ground_state": {"method": "r²SCAN", "program": "dft", "energy_above_hull_meV_per_atom": 10, "magnetic_order": "none"}, "notes_on_the_results": {"notes": ["Without the coupling, neither edge is a threefold level that lies clear of the other bands, so no split-off energy is given.", "The remaining notes are on the crystal's structure and ground state.", "The crystal lies 10 meV per atom above another structure of this formula, one from our own calculations in space group P4/mmm."]}, "run_times": {"this_property": ["r²SCAN+SOC single point with band energies (7 atoms, 5×5×5 k-mesh, with a search for the band edges over many further k-points): 3 s on 16 vCPUs (AMD EPYC)."]}}